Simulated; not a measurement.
{"formula": "MgO", "space_group": "Fm-3m", "property": "a dopant's or impurity's charge states, levels and formation energy", "of": {"defect": "Pt on Mg's site"}, "series": ["Guests on Mg's site in MgO (Fm-3m)", "Pt on Mg's site in different crystals"], "results": {"r²SCAN": {"method": {"name": "r²SCAN supercell at one k-point, searched from several starting structures in PBEsol, corrected for its size, and set against HSE06's band edges, with the energies of the states that are stable or nearly so from a larger supercell of 160 atoms", "program": "VASP 6.6.1 for the supercells and the alignment of the band edges, and our DFT code for the host's permittivities, gap in HSE06 and competing phases, with our own scripts for the search, the relaxations and the size correction", "known_error": "As it's run here, against 33 measured levels of 4d and 5d metals on a site (21 in Si or Ge), this method was 0.18 eV off on average, or 14% of the gap (35% at worst), and mostly too high, where guessing mid-gap is 26% off. Any that it didn't find in the gap (5) count as at its edge. That passed our mark. The tests of the method as it's run here weren't blind: the calculation, and our rules for which values count, were refined after results on those cases had been seen, though nothing was fitted to them. Formation energies were checked only for 8 interstitial 3d metals in Si, and were 0.43 eV (16%) from measured ones on average, and mostly too low.", "formation_energies": "They are VASP's, all lowered by 0.15 eV, which is our DFT code's difference from it on single points at a charge of +1, each with its own elements. That is because VASP's PAW files here are lighter. At a charge of −2 the shifted energy still lies about 0.11 eV below our DFT code's."}, "values": {"host_band_gap_in_HSE06_eV": 6.54, "stable_charges": [2, 1, 0, -1, -2], "transition_levels": [{"charges": "+2/+1", "above_valence_band_eV": 2.73, "below_conduction_band_eV": 3.81}, {"charges": "+1/0", "above_valence_band_eV": 3.34, "below_conduction_band_eV": 3.2}, {"charges": "0/-1", "above_valence_band_eV": 4.99, "below_conduction_band_eV": 1.55}, {"charges": "-1/-2", "above_valence_band_eV": 5.51, "below_conduction_band_eV": 1.03}], "formation_energy_with_fermi_level_at_valence_band_top_eV": {"+2": -3.37, "+1": -0.64, "0": 2.7, "-1": 7.69, "-2": 13.2}, "formation_energy_with_fermi_level_in_mid_gap_eV": 2.63, "growth_for_these_energies": {"favours_the_defect": "most", "chemical_potentials_from_elements_at_0_K_eV": {"Pt": 0.0, "Mg": -4.83}, "in_equilibrium_with": ["elemental Pt", "solid Mg₆PtO₈ from our own calculations"]}, "unpaired_electrons": {"+2": 0, "+1": 1, "0": 2, "-1": 1, "-2": 0}}, "bader_charges": {"method": "Bader's partition of r²SCAN's density in our DFT code, on VASP's structures and spins, in units of e. They are usually much smaller than formal charges.", "by_the_cell's_charge": {"+2": {"guest": 1.47, "atom_that_it_replaces": 1.74, "nearest_neighbours": [{"element": "O", "count": 6, "mean_charge": -1.44, "in_the_perfect_crystal": -1.74}]}, "+1": {"guest": 1.12, "atom_that_it_replaces": 1.74, "nearest_neighbours": [{"element": "O", "count": 6, "mean_charge": -1.51, "in_the_perfect_crystal": -1.74}]}, "0": {"guest": 0.73, "atom_that_it_replaces": 1.74, "nearest_neighbours": [{"element": "O", "count": 6, "mean_charge": -1.59, "in_the_perfect_crystal": -1.74}]}, "−1": {"guest": 0.19, "atom_that_it_replaces": 1.74, "nearest_neighbours": [{"element": "O", "count": 6, "mean_charge": -1.63, "in_the_perfect_crystal": -1.74}]}, "−2": {"guest": -0.45, "atom_that_it_replaces": 1.74, "nearest_neighbours": [{"element": "Mg", "count": 1, "mean_charge": 1.71, "in_the_perfect_crystal": 1.74}, {"element": "O", "count": 2, "mean_charge": -1.54, "in_the_perfect_crystal": -1.74}]}}}, "second_code": {"method": "Our DFT code repeated the stable states in r²SCAN as single points on VASP's structures and spins, with its own PAW files and its own energies of the elements. It then searched each for a lower electronic state, with the spin free and the atoms held. The structures, the band edges, any change in a larger supercell and any hydrogen-like estimate are taken from the first calculation, so those aren't checked.", "levels_above_valence_band": {"(+2/+1)": {"VASP_eV": 2.73, "dft_eV": 2.78, "difference_as_percent_of_the_gap": 0.8}, "(+1/0)": {"VASP_eV": 3.34, "dft_eV": 3.39, "difference_as_percent_of_the_gap": 0.8}, "(0/−1)": {"VASP_eV": 4.99, "dft_eV": 5.0, "difference_as_percent_of_the_gap": 0.3}, "(−1/−2)": {"VASP_eV": 5.51, "dft_eV": 5.55, "difference_as_percent_of_the_gap": 0.7}}, "formation_energy_from_the_elements_in_mid_gap": {"VASP_eV": 7.62, "dft_eV": 7.46, "difference_as_percent": -2.0}, "search_by_charge": {"+2": "It found no state more than 0.05 eV lower.", "+1": "It found no state more than 0.05 eV lower.", "0": "It found no state more than 0.05 eV lower.", "−1": "It found no state more than 0.05 eV lower.", "−2": "It found no state more than 0.05 eV lower."}}, "g0w0": {"method": "Our DFT code ran G₀W₀ from r²SCAN, without spin–orbit coupling, on the host's own cell, with a k-mesh of 5×5×5, and on the defect's closed shells, with the supercell's 78 sites and one k-point. A closed shell's quasiparticle gives the level with the atoms held, and our own code corrects that for the cell's size, taking its charge as a point. VASP's energy of the relaxation that follows is added where an electron leaves, and subtracted where one arrives. A level that takes several electrons at once is the mean of its steps. These levels weren't converged in the cell's size or checked against measurements, and a d or f level can depend strongly on the functional from which G₀W₀ starts.", "host's_gap_eV": 8.15, "levels": {"(+2/+1)": {"r²SCAN's_level_as_percent_of_HSE06's_gap": 42, "no_value_in_G₀W₀": "A run gave no result."}, "(−1/−2)": {"r²SCAN's_level_as_percent_of_HSE06's_gap": 84, "G₀W₀'s_level_above_its_valence_band_eV": 6.18, "as_percent_of_its_gap": 76, "steps": [{"from_charge": -2, "to_charge": -1, "G₀W₀'s_level_with_the_atoms_held_eV": 3.99, "r²SCAN's_relaxation_energy_eV": 2.2, "change_in_a_larger_supercell_eV": -0.01}]}}}}, "HSE06": {"method": {"name": "HSE06 supercell at one k-point, with the atoms relaxed from where r²SCAN left them after a search in PBEsol, and corrected for its size, with r²SCAN's changes of energy in a larger supercell of 160 atoms", "program": "Our DFT code, after the semilocal runs in VASP 6.6.1, with our own scripts for the search, the relaxations and the size correction", "known_error": "As it's run here, against 33 measured levels of 4d and 5d metals on a site (21 in Si or Ge), this method was 0.12 eV off on average, or 10% of the gap (32% at worst), and mostly too high, where guessing mid-gap is 26% off. Any that it didn't find in the gap (6) count as at its edge. That passed our mark. The tests of the method as it's run here weren't blind: the calculation, and our rules for which values count, were refined after results on those cases had been seen, though nothing was fitted to them."}, "values": {"host_band_gap_eV": 6.54, "stable_charges": [2, 1, 0, -1, -2], "transition_levels": [{"charges": "+2/+1", "above_valence_band_eV": 2.69, "below_conduction_band_eV": 3.85}, {"charges": "+1/0", "above_valence_band_eV": 3.3, "below_conduction_band_eV": 3.24}, {"charges": "0/-1", "above_valence_band_eV": 4.82, "below_conduction_band_eV": 1.72}, {"charges": "-1/-2", "above_valence_band_eV": 5.53, "below_conduction_band_eV": 1.0}]}}, "DD-RSH-CAM": {"method": {"name": "DD-RSH-CAM supercell at one k-point, with the atoms relaxed from where r²SCAN left them after a search in PBEsol, and corrected for its size, with r²SCAN's changes of energy in a larger supercell of 160 atoms", "program": "Our DFT code, after the semilocal runs in VASP 6.6.1, with our own scripts for the search, the relaxations and the size correction", "known_error": "As it's run here, against 31 measured levels of 4d and 5d metals on a site (21 in Si or Ge), this method was 0.17 eV off on average, or 13% of the gap (32% at worst), and mostly too high, where guessing mid-gap is 25% off. Any that it didn't find in the gap (6) count as at its edge. That passed our mark. It gave no value for 2 more. The tests of the method as it's run here weren't blind: the calculation, and our rules for which values count, were refined after results on those cases had been seen, though nothing was fitted to them."}, "values": {"host_band_gap_eV": 8.53, "stable_charges": [2, 1, 0, -1, -2], "transition_levels": [{"charges": "+2/+1", "above_valence_band_eV": 3.86, "below_conduction_band_eV": 4.67}, {"charges": "+1/0", "above_valence_band_eV": 4.36, "below_conduction_band_eV": 4.17}, {"charges": "0/-1", "above_valence_band_eV": 6.23, "below_conduction_band_eV": 2.29}, {"charges": "-1/-2", "above_valence_band_eV": 6.97, "below_conduction_band_eV": 1.55}], "capture_of_a_carrier": {"charge_before": 0, "captures": "hole", "zero_phonon_line_eV": 4.36, "relaxation_energy_eV": 1.78, "mean_phonon_energy_meV": 68, "huang_rhys_factor": 26.1, "classical_barrier_to_nonradiative_capture_eV": 0.93, "emission_peak_if_radiative_eV": 2.57, "emission_width_at_300_K_eV": 0.88}}}}, "formation_energy_from_the_elements_in_mid_gap": {"about": "The guest comes from its element at 0 K, and any atom that it replaces returns to its own, so no compound limits their chemical potentials. The Fermi level is in the middle of HSE06's gap, and each method has its own lowest charge there. The elements have r²SCAN's structures and magnetic orders in each method, but for weak moments and moves worth under 0.05 eV, and any change that r²SCAN found in a larger supercell is added in each. Unless it's noted otherwise, the r²SCAN and rev-vdW-DF2 values are VASP's, shifted by our DFT code's difference from it on single points in r²SCAN. The HSE06 value comes from the same code and supercells as its levels, with no dispersion forces. The rev-vdW-DF2 value comes from single points in VASP on r²SCAN's structures and spins, at each charge within 0.5 eV of the lowest in r²SCAN. HSE06's and rev-vdW-DF2's formation energies haven't been checked against measurements. HSE06's value rests on elemental Pt, and a hybrid is poorly suited to a metal with partly filled d bands.", "r²SCAN": {"program": "VASP, shifted towards our DFT code", "charge": 1, "energy_eV": 7.46}, "HSE06": {"program": "our DFT code", "charge": 1, "energy_eV": 7.2, "by_charge_with_fermi_level_at_valence_band_top_eV": {"+2": 1.24, "+1": 3.93, "0": 7.24, "−1": 12.06, "−2": 17.59}}, "rev-vdW-DF2": {"program": "VASP, shifted towards our DFT code", "charge": 1, "energy_eV": 7.45}, "agreement": {"on_the_sign": "they agree", "spread_eV": 0.26, "spread_as_percent_of_the_mean_size": 4}}, "explaining_quantities": {"about": "These are for the first supercell, and the charges that came out stable, except those whose energy is only an estimate. Each functional relaxes from the last one's structure, and stops once it's predicted to gain under 8 meV more (16 in r²SCAN, after its first step), so distances may be a few hundredths of an Å off its own minimum, or still the last one's. One k-point can split bonds that should be equal, by as much as 6% for a soft centre in a narrow gap, and so a splitting of that size doesn't show a real distortion. A guest's move off its site may be false too. Orbitals are Kohn–Sham ones at the supercell's one k-point, which misses the band edges, and count from that functional's own valence-band top with no correction for the cell's charge, so they aren't transition levels. The nearest atoms needn't all be bonded.", "host_band_edges_on_r²SCAN's_structure_with_the_mean_potentials_aligned": {"r²SCAN": {"valence_band_top_eV": 0.0, "conduction_band_bottom_eV": 5.66}, "HSE06": {"valence_band_top_eV": -0.84, "conduction_band_bottom_eV": 5.7}}, "host_static_permittivity_in_r²SCAN_principal_values": [9.8, 9.8, 9.8], "r²SCAN": {"moments_and_shares": "within VASP's atomic spheres", "nearest_atoms_of_the_replaced_atom_Å": {"O": [2.1, 2.1, 2.1, 2.1, 2.1, 2.1]}, "by_charge": {"+2": {"nearest_atoms_Å": {"O": [2.04, 2.05, 2.05, 2.06, 2.06, 2.07]}, "guest_off_its_site_Å": 0.02, "largest_move_of_a_host_atom_Å": 0.06, "the_cell's_moment_μB": 0, "highest_filled_orbital": {"eV": -0.23, "percent_on_the_guest": 22}, "lowest_empty_orbital": {"eV": 2.9, "percent_on_the_guest": 57}}, "+1": {"no_atom_moved_in_this_functional": true, "nearest_atoms_Å": {"O": [2.07, 2.07, 2.07, 2.08, 2.26, 2.26]}, "guest_off_its_site_Å": 0.0, "largest_move_of_a_host_atom_Å": 0.16, "the_cell's_moment_μB": 1, "moment_on_the_guest_μB": 0.6, "highest_filled_orbital": {"eV": 1.99, "percent_on_the_guest": 56}, "lowest_empty_orbital": {"eV": 3.24, "percent_on_the_guest": 60}}, "0": {"no_atom_moved_in_this_functional": true, "nearest_atoms_Å": {"O": [2.23, 2.23, 2.23, 2.23, 2.23, 2.24]}, "guest_off_its_site_Å": 0.0, "largest_move_of_a_host_atom_Å": 0.13, "the_cell's_moment_μB": 2, "moment_on_the_guest_μB": 1.32, "highest_filled_orbital": {"eV": 2.37, "percent_on_the_guest": 60}, "lowest_empty_orbital": {"eV": 4.2, "percent_on_the_guest": 71}}, "-1": {"nearest_atoms_Å": {"O": [2.25, 2.25, 2.26, 2.27, 2.46, 2.46]}, "guest_off_its_site_Å": 0.0, "largest_move_of_a_host_atom_Å": 0.36, "the_cell's_moment_μB": 1, "moment_on_the_guest_μB": 0.74, "highest_filled_orbital": {"eV": 3.78, "percent_on_the_guest": 74}, "lowest_empty_orbital": {"eV": 4.88, "percent_on_the_guest": 75}}, "-2": {"nearest_atoms_Å": {"O": [2.03, 2.03, 2.55, 2.55], "Mg": [2.36, 2.6]}, "guest_off_its_site_Å": 0.87, "largest_move_of_a_host_atom_Å": 0.46, "the_cell's_moment_μB": 0, "highest_filled_orbital": {"eV": 3.05, "percent_on_the_guest": 75}, "lowest_empty_orbital": {"eV": 6.41, "percent_on_the_guest": 19}}}}, "HSE06": {"moments_and_shares": "Hirshfeld's and Voronoi's, in our DFT code", "nearest_atoms_of_the_replaced_atom_Å": {"O": [2.1, 2.1, 2.1, 2.1, 2.1, 2.1]}, "by_charge": {"+2": {"nearest_atoms_Å": {"O": [2.03, 2.03, 2.03, 2.03, 2.03, 2.03]}, "guest_off_its_site_Å": 0.0, "largest_move_of_a_host_atom_Å": 0.08, "the_cell's_moment_μB": 0, "highest_filled_orbital": {"eV": -0.24, "percent_on_the_guest": 17}, "lowest_empty_orbital": {"eV": 4.53, "percent_on_the_guest": 49}}, "+1": {"nearest_atoms_Å": {"O": [2.06, 2.06, 2.06, 2.06, 2.26, 2.26]}, "guest_off_its_site_Å": 0.0, "largest_move_of_a_host_atom_Å": 0.16, "the_cell's_moment_μB": 1, "moment_on_the_guest_μB": 0.6, "highest_filled_orbital": {"eV": 1.97, "percent_on_the_guest": 46}, "lowest_empty_orbital": {"eV": 4.72, "percent_on_the_guest": 56}}, "0": {"nearest_atoms_Å": {"O": [2.22, 2.22, 2.22, 2.22, 2.22, 2.23]}, "guest_off_its_site_Å": 0.0, "largest_move_of_a_host_atom_Å": 0.12, "the_cell's_moment_μB": 2, "moment_on_the_guest_μB": 1.31, "highest_filled_orbital": {"eV": 2.44, "percent_on_the_guest": 50}, "lowest_empty_orbital": {"eV": 5.69, "percent_on_the_guest": 63}}, "-1": {"nearest_atoms_Å": {"O": [2.24, 2.24, 2.25, 2.25, 2.44, 2.45]}, "guest_off_its_site_Å": 0.0, "largest_move_of_a_host_atom_Å": 0.34, "the_cell's_moment_μB": 1, "moment_on_the_guest_μB": 0.73, "highest_filled_orbital": {"eV": 3.75, "percent_on_the_guest": 64}, "lowest_empty_orbital": {"eV": 6.5, "percent_on_the_guest": 67}}, "-2": {"nearest_atoms_Å": {"O": [2.02, 2.02, 2.54, 2.55], "Mg": [2.35, 2.6]}, "guest_off_its_site_Å": 0.87, "largest_move_of_a_host_atom_Å": 0.45, "the_cell's_moment_μB": 0, "highest_filled_orbital": {"eV": 3.15, "percent_on_the_guest": 52}, "lowest_empty_orbital": {"eV": 7.4, "percent_on_the_guest": 7}}}}, "DD-RSH-CAM": {"moments_and_shares": "Hirshfeld's and Voronoi's, in our DFT code", "nearest_atoms_of_the_replaced_atom_Å": {"O": [2.1, 2.1, 2.1, 2.1, 2.1, 2.1]}, "by_charge": {"+2": {"nearest_atoms_Å": {"O": [2.0, 2.01, 2.01, 2.01, 2.02, 2.02]}, "guest_off_its_site_Å": 0.01, "largest_move_of_a_host_atom_Å": 0.1, "the_cell's_moment_μB": 0, "highest_filled_orbital": {"eV": -0.28, "percent_on_the_guest": 10}, "lowest_empty_orbital": {"eV": 7.06, "percent_on_the_guest": 49}}, "+1": {"nearest_atoms_Å": {"O": [2.05, 2.05, 2.05, 2.05, 2.26, 2.26]}, "guest_off_its_site_Å": 0.0, "largest_move_of_a_host_atom_Å": 0.16, "the_cell's_moment_μB": 1, "moment_on_the_guest_μB": 0.64, "highest_filled_orbital": {"eV": 1.82, "percent_on_the_guest": 42}, "lowest_empty_orbital": {"eV": 7.23, "percent_on_the_guest": 53}}, "0": {"nearest_atoms_Å": {"O": [2.22, 2.22, 2.22, 2.22, 2.22, 2.22]}, "guest_off_its_site_Å": 0.0, "largest_move_of_a_host_atom_Å": 0.12, "the_cell's_moment_μB": 2, "moment_on_the_guest_μB": 1.38, "highest_filled_orbital": {"eV": 2.1, "percent_on_the_guest": 45}, "lowest_empty_orbital": {"eV": 8.33, "percent_on_the_guest": 65}}, "-1": {"nearest_atoms_Å": {"O": [2.25, 2.25, 2.25, 2.25, 2.44, 2.44]}, "guest_off_its_site_Å": 0.0, "largest_move_of_a_host_atom_Å": 0.34, "the_cell's_moment_μB": 1, "moment_on_the_guest_μB": 0.76, "highest_filled_orbital": {"eV": 3.86, "percent_on_the_guest": 64}, "lowest_empty_orbital": {"eV": 8.98, "percent_on_the_guest": 11}}, "-2": {"nearest_atoms_Å": {"O": [2.01, 2.01, 2.56, 2.56], "Mg": [2.33, 2.6]}, "guest_off_its_site_Å": 0.92, "largest_move_of_a_host_atom_Å": 0.45, "the_cell's_moment_μB": 0, "highest_filled_orbital": {"eV": 3.45, "percent_on_the_guest": 52}, "lowest_empty_orbital": {"eV": 9.48, "percent_on_the_guest": 5}}}}}, "structure": {"host": {"relaxed_in": "r²SCAN", "relaxed_by": "our DFT code", "cell": {"a": 4.204}, "sites": [["Mg", "4a", 0, 0, 0], ["O", "4b", 0.5, 0.5, 0.5]], "starting_structure": "a measured one from the Crystallography Open Database"}, "defect_in_r²SCAN": {"supercell_vectors_Å": [[-6.306, 4.204, 6.306], [-6.306, -6.306, 4.204], [6.306, 4.204, 6.306]], "the_16_nearest_atoms_from_the_guest_by_charge_Å": {"+2": [["O", -2.04, 0.0, 0.0], ["O", 0.02, 2.05, 0.0], ["O", 0.02, -2.05, 0.0], ["O", 0.02, 0.0, -2.06], ["O", 0.02, 0.0, 2.06], ["O", 2.07, 0.0, 0.0], ["Mg", -2.13, 2.14, 0.0], ["Mg", -2.13, 0.0, -2.14], ["Mg", -2.13, 0.0, 2.14], ["Mg", -2.13, -2.14, 0.0], ["Mg", 0.02, 2.14, -2.13], ["Mg", 0.02, 2.14, 2.14], ["Mg", 0.02, -2.15, 2.14], ["Mg", 0.02, -2.14, -2.14], ["Mg", 2.16, 2.14, 0.0], ["Mg", 2.16, 0.0, -2.14]], "+1": [["O", 0.0, 2.07, 0.0], ["O", 0.0, 0.0, -2.07], ["O", 0.0, 0.0, 2.07], ["O", 0.0, -2.08, 0.0], ["O", -2.26, 0.0, 0.0], ["O", 2.26, 0.0, 0.0], ["Mg", 0.0, 2.12, -2.12], ["Mg", 0.0, 2.12, 2.12], ["Mg", 0.0, -2.12, -2.12], ["Mg", 0.0, -2.12, 2.12], ["Mg", -2.15, 2.1, 0.0], ["Mg", -2.15, 0.0, -2.1], ["Mg", -2.15, 0.0, 2.1], ["Mg", -2.15, -2.1, 0.0], ["Mg", 2.15, 2.1, 0.0], ["Mg", 2.15, 0.0, 2.1]], "0": [["O", -2.23, 0.0, 0.0], ["O", 0.0, 2.23, 0.0], ["O", 0.0, -2.23, 0.0], ["O", 0.0, 0.0, 2.23], ["O", 0.0, 0.0, -2.23], ["O", 2.24, 0.0, 0.0], ["Mg", 0.0, 2.11, -2.11], ["Mg", 0.0, 2.11, 2.11], ["Mg", 0.0, -2.11, -2.11], ["Mg", 0.0, -2.11, 2.11], ["Mg", -2.11, 0.0, 2.11], ["Mg", -2.11, 0.0, -2.11], ["Mg", -2.11, 2.11, 0.0], ["Mg", -2.11, -2.11, 0.0], ["Mg", 2.11, 2.11, 0.0], ["Mg", 2.11, -2.11, 0.0]], "-1": [["O", 0.0, 2.25, 0.0], ["O", 0.0, -2.25, 0.0], ["O", 0.0, 0.0, 2.26], ["O", 0.0, 0.0, -2.27], ["O", -2.46, 0.0, 0.0], ["O", 2.46, 0.0, 0.0], ["Mg", 0.0, 2.08, 2.09], ["Mg", 0.0, -2.08, 2.09], ["Mg", 0.0, 2.09, -2.09], ["Mg", 0.0, -2.08, -2.09], ["Mg", -2.12, 2.05, 0.0], ["Mg", -2.12, -2.05, 0.0], ["Mg", -2.12, 0.0, 2.06], ["Mg", 2.13, 2.05, 0.0], ["Mg", 2.13, -2.05, 0.0], ["Mg", -2.12, 0.0, -2.06]], "-2": [["O", -0.96, -1.79, 0.0], ["O", 1.8, 0.95, 0.0], ["Mg", 1.67, -1.66, 0.0], ["O", -0.68, 0.68, 2.36], ["O", -0.68, 0.66, -2.37], ["Mg", -0.61, -1.45, 2.07], ["Mg", 1.46, 0.6, -2.08], ["Mg", -0.61, -1.45, -2.08], ["Mg", 1.46, 0.61, 2.08], ["O", -0.62, 2.89, -0.01], ["O", -2.89, 0.62, -0.01], ["O", 1.57, -1.56, 2.16], ["O", 1.57, -1.56, -2.16], ["Mg", 1.45, 2.81, -0.01], ["Mg", -2.82, -1.45, 0.0], ["Mg", -0.61, 2.66, -2.05]]}}}, "notes": {"on all the methods": ["Charges from +4 to −4 were calculated, in a supercell of 78 atoms whose images lie 9.9 Å apart. There, at one mean-value k-point, away from Γ, VASP relaxed 76 defect structures with PBEsol, and then, with r²SCAN, the best at each charge that the defect held. A relaxation stops, often at its first step in the second functional, once it is predicted to gain under 4 meV more in the first or 8 meV in the second (16 after its first step), and that gain is counted. One that runs out of steps may have up to 50 meV left. The size correction (after Kumagai and Oba) uses a static permittivity of 9.8. Of the structures in PBEsol, 36 began from random distortions, at charges of +2, +1, 0, −1 and −2, and one of these came to no usable end. Where PBEsol left other forms near the best there, the lowest few were relaxed in r²SCAN too. Last, six in PBEsol began from the best structure of a nearby charge. That stage, with its finds carried to nearby charges, lowered the first supercell's own state by 0.27 eV at −2.", "Only the nearest neighbours are listed, so longer bonds may be left out.", "Every value leaves out spin–orbit coupling, which in r²SCAN hardly changes the host's gap. It is strong in the 5d shell of Pt, so any level or spin that involves that shell is less sure.", "The host was relaxed with its symmetry kept. On a coarser k-mesh that both codes took, VASP's gap with the supercell's PAW files differs from our DFT code's in HSE06 by −0.033 eV (−0.5%), and in DD-RSH-CAM by −0.105 eV (−1.2%). The conduction-band bottom is set by our DFT code's gap, so depths below it from VASP's cells would change by as much against VASP's own.", "DD-RSH-CAM's share of exact exchange comes from the electronic permittivity in r²SCAN, and wasn't made self-consistent. Fitted to the screening in the random-phase approximation on r²SCAN's bands, its inverse range is 1.47 Å⁻¹.", "The search can still miss a lower structure. In 91 settled defects of a random sample, twelve further random starting structures at each charge that they held lowered the least energy at some Fermi level by over 0.1 eV in 11, in r²SCAN's first supercell. The median of those falls was 0.4 eV (17% of the gap), and the largest 1.9 eV. Counting unstable charges too, 27 of 424 states fell by over 0.1 eV. This record's values include no such further random structures.", "At a charge of −2, the stage with random starts replaced the search's earlier state, for a gain of under 0.5 eV. That earlier state didn't go on to any larger supercell or hybrid, where it could be the lower. ", "To scale any error here, 0.1 eV is 1.5% of this crystal's gap in HSE06. The tests and other runs of ours that the methods' notes cite mostly used earlier builds of the programs."], "on r²SCAN": ["Aligned by the mean electrostatic potential, HSE06's valence-band top lies 0.84 eV below r²SCAN's, and its conduction-band bottom 0.04 eV above r²SCAN's, whose gap is 5.66 eV with the supercell's settings. Unless it is said below, a deep level stays put while those edges move, so its depth changes by that edge's shift.", "With r²SCAN, VASP also relaxed the states that are stable or nearly so in a larger supercell, of 160 atoms whose images lie 12.6 Å apart, and corrected them likewise. That changed their energies by −0.10 eV at +2, −0.03 eV at +1, −0.01 eV at 0, −0.03 eV at −1 and −0.04 eV at −2. The results include those changes, while the structures and the relaxation that follows a capture are the first cell's. Any other charge takes the change of the nearest one that was repeated. Counting from the valence-band top, the first cell alone gave (+2/+1) at 2.66 eV; (+1/0) at 3.33 eV; (0/−1) at 5.01 eV; (−1/−2) at 5.52 eV.", "At a charge of +2, it has 6 O at 2.04 to 2.07 Å, where Mg had 6 O at 2.10 Å. At a charge of +1, with one unpaired electron and 61% of the atoms' spin on one Pt, it has 6 O at 2.07 to 2.26 Å, where Mg had 6 O at 2.10 Å. At a charge of 0, with two unpaired electrons and 66% of the atoms' spin on one Pt, it has 6 O at 2.23 Å, where Mg had 6 O at 2.10 Å. At a charge of −1, with one unpaired electron and 68% of the atoms' spin on one Pt, it has 6 O at 2.25 to 2.46 Å, where Mg had 6 O at 2.10 Å. At a charge of −2, it has 2 O at 2.03 Å and 1 Mg at 2.36 Å, where Mg had 6 O at 2.10 Å (of which 4 O are now 2.55 to 2.96 Å away), and lies 0.9 Å off the site.", "At a charge of 0 the defect can capture a hole from the valence-band top, which frees 3.34 eV. Its luminescence isn't settled, since the run at a charge of +1 with the atoms held didn't finish.", "Where Pt has a partly filled d or f shell, its levels are less sure, since r²SCAN misplaces such a shell.", "With the Fermi level at the valence-band top, the formation energy is −2.22 eV at a charge of +3, 20.84 eV at −3 and 28.56 eV at −4. By these runs those charges are never stable, and in a larger cell the defect may not keep them.", "O₂ is taken as no richer than at 1000 K and 1 bar, and all else is at 0 K. With the Fermi level less than 1.68 eV above the valence-band top its energy is below zero, so it would form until it had pushed the Fermi level back.", "HSE06 often makes so wide a gap too narrow, by a few tenths of an eV or, in the widest, by over 2 eV, so levels may lie further from one edge or both than is given, and one just inside the true gap may be missed. The edges' error also passes into the formation energies of charged states, and of those with a shallow or localised carrier.", "The chemical potentials rest on energies at 0 K in r²SCAN, by our DFT code, of the elements, the host and any competing phases, each relaxed within its symmetry and searched for lower magnetic states in small cells. Those phases were picked from lists of known and predicted crystals by earlier calculations and learned potentials' estimates, so one may have been missed. Unmeasured cells that seem to be only the host with a little of the guest weren't counted.", "The potentials depend on a compound of which our lists have no measured structure. If it isn't really so stable, the defect would usually cost less."], "on HSE06": ["Our DFT code then relaxed the perfect cell and eight of the defect's structures in HSE06, on the same lattice. The perfect cell's atoms hardly moved. The valence-band top is the perfect cell's highest level, moved by HSE06's step from its k-point to the true top, and the gap of 6.5 eV is HSE06's by our DFT code.", "At each structure's end our DFT code searched for a lower electronic state, with the net spin free. The atoms were held in that search, so it can miss a state that is lower only once they have moved. For the states that count it found none more than 0.03 eV lower.", "With r²SCAN, VASP also relaxed the states that are stable or nearly so in a larger supercell, of 160 atoms whose images lie 12.6 Å apart, and corrected them likewise. That changed their energies by −0.10 eV at +2, −0.03 eV at +1, −0.01 eV at 0, −0.03 eV at −1 and −0.04 eV at −2. HSE06 wasn't run in that cell, and its energies at those charges are given the same changes. Any other charge takes the change of the nearest one that was repeated.", "As the Fermi level rises through the gap, the defect's charge goes from +2 to +1, then 0, then −1, then −2. (+2/+1) lies 2.69 eV above the valence-band top and 3.85 eV below the conduction-band bottom. (+1/0) lies 3.30 eV above the valence-band top and 3.24 eV below the conduction-band bottom. (0/−1) lies 4.82 eV above the valence-band top and 1.72 eV below the conduction-band bottom. (−1/−2) lies 5.53 eV above the valence-band top and 1.00 eV below the conduction-band bottom.", "Counting from the valence-band top, the study from r²SCAN's energies, in the same gap, has (+2/+1) at 2.73 eV; (+1/0) at 3.34 eV; (0/−1) at 4.99 eV; (−1/−2) at 5.51 eV.", "At a charge of +2, it has 6 O at 2.03 Å, where Mg had 6 O at 2.10 Å. At a charge of +1, with one unpaired electron and 60% of the atoms' spin on one Pt, it has 6 O at 2.06 to 2.26 Å, where Mg had 6 O at 2.10 Å. At a charge of 0, with two unpaired electrons and 65% of the atoms' spin on one Pt, it has 6 O at 2.22 Å, where Mg had 6 O at 2.10 Å. At a charge of −1, with one unpaired electron and 68% of the atoms' spin on one Pt, it has 6 O at 2.24 to 2.45 Å, where Mg had 6 O at 2.10 Å. At a charge of −2, it has 2 O at 2.02 Å and 1 Mg at 2.35 Å, where Mg had 6 O at 2.10 Å (of which 4 O are now 2.54 to 2.96 Å away), and lies 0.9 Å off the site.", "The defect's own relaxation in HSE06 gained 0.24 eV at +3, 0.06 eV at +2, 0.01 eV at +1, 0.00 eV at 0, 0.02 eV at −1, 0.01 eV at −2, 0.00 eV at −3 and 0.01 eV at −4.", "At a charge of 0 the defect can capture a hole from the valence-band top, which frees 3.30 eV. Of that relaxation, 0.49 eV is the correction for the cell's size, mostly for the ions' polarisation beyond it. The motion and its forces are only those within the cell. By the forces that set off that motion, the phonons' mean energy is 63 meV, and so the Huang–Rhys factor is 24. That makes the band 0.72 eV wide at half its height in the cold, and 0.79 eV at 300 K. The two states' parabolas cross 0.56 eV up, which is the classical barrier to capture without light. Any error in HSE06's gap passes into these energies. Stiff modes rule the phonons' mean energy, so the Huang–Rhys factor is a lower bound. This isn't the light of a transition within Pt's own d or f shells, which wasn't calculated. This hybrid's light, as it's calculated here, wasn't checked against measurement.", "Where Pt has a partly filled d or f shell, its levels are less sure, since its starting structures and spins come from semilocal functionals, and a hybrid too can misplace such a shell.", "HSE06 often makes so wide a gap too narrow, by a few tenths of an eV or, in the widest, by over 2 eV, so levels may lie further from one edge or both than is given, and one just inside the true gap may be missed."], "on DD-RSH-CAM": ["Our DFT code then relaxed the perfect cell and eight of the defect's structures in DD-RSH-CAM, on the same lattice. The perfect cell's atoms hardly moved. The valence-band top is the perfect cell's highest level, moved by DD-RSH-CAM's step from its k-point to the true top, and the gap of 8.5 eV is DD-RSH-CAM's by our DFT code. DD-RSH-CAM's share of exact exchange falls from 100% at short range to 33% at long range, which is the inverse of the crystal's electronic permittivity, and is half way between at 0.3 Å.", "At each structure's end our DFT code searched for a lower electronic state, with the net spin free. The atoms were held in that search, so it can miss a state that is lower only once they have moved. For the states that count it found none more than 0.03 eV lower.", "With r²SCAN, VASP also relaxed the states that are stable or nearly so in a larger supercell, of 160 atoms whose images lie 12.6 Å apart, and corrected them likewise. That changed their energies by −0.10 eV at +2, −0.03 eV at +1, −0.01 eV at 0, −0.03 eV at −1 and −0.04 eV at −2. DD-RSH-CAM wasn't run in that cell, and its energies at those charges are given the same changes. Any other charge takes the change of the nearest one that was repeated.", "As the Fermi level rises through the gap, the defect's charge goes from +2 to +1, then 0, then −1, then −2. (+2/+1) lies 3.86 eV above the valence-band top and 4.67 eV below the conduction-band bottom. (+1/0) lies 4.36 eV above the valence-band top and 4.17 eV below the conduction-band bottom. (0/−1) lies 6.23 eV above the valence-band top and 2.29 eV below the conduction-band bottom. (−1/−2) lies 6.97 eV above the valence-band top and 1.55 eV below the conduction-band bottom.", "Counting from the valence-band top, the study from r²SCAN's energies, in HSE06's gap of 6.5 eV, has (+2/+1) at 2.73 eV; (+1/0) at 3.34 eV; (0/−1) at 4.99 eV; (−1/−2) at 5.51 eV. That puts (+2/+1) 3.81 eV, (+1/0) 3.20 eV, (0/−1) 1.55 eV and (−1/−2) 1.03 eV below HSE06's conduction-band bottom.", "At a charge of +2, it has 6 O at 2.01 Å, where Mg had 6 O at 2.10 Å. At a charge of +1, with one unpaired electron and 63% of the atoms' spin on one Pt, it has 6 O at 2.05 to 2.26 Å, where Mg had 6 O at 2.10 Å. At a charge of 0, with two unpaired electrons and 68% of the atoms' spin on one Pt, it has 6 O at 2.22 Å, where Mg had 6 O at 2.10 Å. At a charge of −1, with one unpaired electron and 68% of the atoms' spin on one Pt, it has 6 O at 2.25 to 2.44 Å, where Mg had 6 O at 2.10 Å. At a charge of −2, it has 2 O at 2.01 Å and 1 Mg at 2.33 Å, where Mg had 6 O at 2.10 Å (of which 4 O are now 2.56 to 3.01 Å away), and lies 0.9 Å off the site.", "The defect's own relaxation in DD-RSH-CAM gained 0.64 eV at +3, 0.15 eV at +2, 0.04 eV at +1, 0.01 eV at 0, 0.02 eV at −1, 0.03 eV at −2, 0.01 eV at −3 and 0.02 eV at −4.", "At a charge of 0 the defect can capture a hole from the valence-band top, which frees 4.36 eV. The atoms then move, by 1.6 amu^½ Å in mass-weighted distance, and give 1.78 eV to phonons, so the emission peaks at 2.57 eV. Of that relaxation, 0.51 eV is the correction for the cell's size, mostly for the ions' polarisation beyond it. The motion and its forces are only those within the cell. By the forces that set off that motion, the phonons' mean energy is 68 meV, and so the Huang–Rhys factor is 26. That makes the band 0.82 eV wide at half its height in the cold, and 0.88 eV at 300 K. The two states' parabolas cross 0.93 eV up, which is the classical barrier to capture without light. Any error in DD-RSH-CAM's gap passes into these energies. Stiff modes rule the phonons' mean energy, so the Huang–Rhys factor is a lower bound. This isn't the light of a transition within Pt's own d or f shells, which wasn't calculated. This hybrid's light, as it's calculated here, wasn't checked against measurement.", "Where Pt has a partly filled d or f shell, its levels are less sure, since its starting structures and spins come from semilocal functionals, and a hybrid too can misplace such a shell.", "In our tests on oxides of Zn, Cd or main-group metals, DD-RSH-CAM's gap was usually wider than the measured one, in nine of them by 0.7 eV on average. So this gap may be too wide, and levels may lie nearer one edge or both than is given."]}, "run_times": ["HSE06 single point, with a search for lower states, in our DFT code, 2 runs (78 atoms): 170 to 2,335 s each on 8 vCPUs (AMD EPYC, Intel Xeon).", "HSE06 relaxation, with a search for lower states, in our DFT code, 9 runs (78 atoms): 87 to 2,203 s each on 8 vCPUs (AMD EPYC, Intel Xeon).", "HSE06 band edges of the host in our DFT code (2 atoms): 5 s on 16 vCPUs (AMD EPYC).", "DD-RSH-CAM single point, with a search for lower states, in our DFT code, 2 runs (78 atoms): 275 to 4,907 s each on 8 vCPUs (AMD EPYC, Intel Xeon).", "DD-RSH-CAM relaxation, with a search for lower states, in our DFT code, 9 runs (78 atoms): 150 to 7,511 s each on 8 vCPUs (AMD EPYC, Intel Xeon).", "DD-RSH-CAM band edges of the host in our DFT code (2 atoms): 6 s on 16 vCPUs (AMD EPYC).", "HSE06 single point of a reference in our DFT code, 2 runs (1 to 2 atoms): 17 to 24 s each on 8 vCPUs (AMD EPYC).", "r²SCAN single point, with a search for lower states, in our DFT code, 6 runs (78 atoms): 56 to 187 s each on 8 vCPUs (Intel Xeon).", "r²SCAN single point of a reference in our DFT code, 2 runs (1 to 2 atoms): 3 to 4 s each on 8 vCPUs (AMD EPYC).", "G₀W₀ of the host in our DFT code (2 atoms): 9 s on 16 vCPUs (Intel Xeon).", "G₀W₀ of a doped supercell in our DFT code, 2 runs (78 atoms): 39 to 94 s each on 16 vCPUs (AMD EPYC)."]}